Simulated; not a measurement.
{"material": "amorphous SiO₂/largely crystalline HfO₂ with an oxide layer of 75% Mo and 25% Ba", "family": "dipole layers between amorphous silica and largely crystalline hafnia", "design": {"dopant": "Mo", "codopant": "Ba", "share": 25}, "added_cations_1e14_per_cm2": {"Ba": 1.81, "Mo": 5.44}, "method": "Learned potentials made this structure. NEP89 quenched the two films, and PET-MAD relaxed them, and then, with every mass set to 25 u, melted the middle of the stack at 5000 K, held it at 3200 K for 4.5 ps, cooled it to 1400 K in 9 ps and then to 100 K, and relaxed it. r²SCAN at 500 eV (PAW, Γ point, dipole correction) then relaxed it for up to 12 steps, towards 0.12 eV/Å. Atoms tagged 0 stayed where the potentials put them, and those tagged 2 moved as one body. The undoped stacks' and crystalline oxides' values were calculated beforehand in the DFT code, with the same PAW files. A threshold shift is the vacuum step of a blank, which is the same stack with a layer of HfO₂, less this stack's.", "check_against_measurements": "This method missed its check: for six elements, differences between mean shifts were 0.32 V off, where 0.25 was allowed and predicting no change gives 0.44. That supports a large change's direction, and not its size. The other quantities are unchecked. No measured shift was compared for Ba. No measured shift was compared for Mo.", "limits": "There is no silicon channel, gate metal or fixed charge, and the layer was put at the interface by hand. The potentials have no explicit long-range electrostatics. PET-MAD's energies favour large dipoles more than r²SCAN's do, so it probably exaggerates differences between layers. The slab's free faces can set its gap. The melt's height is fixed by an assumed volume for each oxide, which the added thickness mostly repeats.", "note": "This is one small glass. Its step scatters from glass to glass by 0.6 to 1.2 V, depending on the layer, so only the mean of many is a prediction. A state's shares are as the DFT code divides it among the atoms, and another division would give other shares.", "zero_of_the_shifts": "The blank only adds HfO₂ to HfO₂, which should shift nothing, yet its vacuum step lies 0.26 ± 0.05 V from that of the stack with no layer, for an unknown cause. So the zero of these shifts is unsure by about that much, and those from the blank were mostly more negative than the measured ones.", "threshold_shift_of_all_cells_V": {"mean": -0.727, "standard_error": 0.089, "cells": 125, "mean_from_the_stack_with_no_layer": -0.458}, "r2SCAN": {"vacuum_step_hafnia_less_silica_eV": -0.383, "slab_gap_eV": 2.454, "highest_filled_state_shares": {"O": 0.95, "Si": 0.0, "Hf": 0.05, "Mo": 0.0, "Ba": 0.0}, "lowest_empty_state_shares": {"O": 0.38, "Si": 0.01, "Hf": 0.0, "Mo": 0.6, "Ba": 0.0}, "threshold_shift_V": -0.999, "largest_force_left_eV_per_angstrom": 0.072, "dopants": {"Ba": {"effective_coordination_number": 5.08, "oxygen_bond_angstrom": 2.742, "share_of_its_oxygens_on_Si": 0.56, "share_of_its_oxygens_on_Hf": 0.0}, "Mo": {"effective_coordination_number": 3.92, "oxygen_bond_angstrom": 1.787, "share_of_its_oxygens_on_Si": 0.25, "share_of_its_oxygens_on_Hf": 0.33}}, "Si_O_Si_bridges": 44, "oxygens_on_one_Si": 8, "O_O_bonds": 0}, "structure_from_the_learned_potentials": {"cell_angstrom": [10.5, 10.5, 31.0], "elements": "O O O O O O O O Si O Si O O O Si O Si O O Si O Si O O Si Si Si O O O Si O O O Si O Si O O O Si O O O O O O O O Si Si Si Si O Si O O O O Si O O Si O Si O Si O O O Si Si Hf O O Hf Hf O O O O Hf O O O O O Hf O Hf O O O O Hf O O Hf O Hf O Hf O O O O O O Hf O O O O Hf Hf Hf O Hf O O Hf O O O Hf O Hf O O O Hf Hf O O Hf O Hf O O O Hf O Hf O Mo Mo Mo O O O O Ba Mo Mo O O O Mo O O O O O O O O O O Ba O O O", "tags": "0010101011011011001010000001111001010101011010001010001011110011101010112121222212122121111211212112121222112222121121221121221221221121111212111111111111111111111111111111", "positions_angstrom": [[5.346, 7.885, 5.806], [6.791, 5.822, 6.207], [6.174, 10.295, 13.783], [0.037, 2.566, 7.022], [5.306, 5.484, 11.795], [3.437, 4.273, 8.441], [6.497, 0.564, 18.087], [1.665, 0.792, 6.054], [3.792, 8.434, 11.946], [6.079, 0.509, 10.394], [1.586, 2.216, 6.816], [7.43, 5.275, 10.276], [10.222, 8.341, 11.498], [2.336, 8.826, 7.552], [7.214, 10.162, 9.613], [1.824, 3.619, 10.273], [7.77, 0.373, 6.655], [4.191, 5.452, 6.183], [3.725, 9.807, 17.155], [1.474, 7.513, 8.029], [5.142, 1.812, 12.471], [8.383, 5.905, 6.476], [7.542, 0.557, 8.25], [5.347, 9.317, 8.003], [9.937, 8.491, 6.266], [5.214, 8.133, 9.117], [2.143, 9.734, 6.191], [0.143, 3.286, 12.185], [4.491, 7.689, 13.161], [4.197, 8.151, 10.36], [9.535, 9.828, 11.708], [5.153, 6.782, 8.202], [8.458, 3.424, 8.342], [7.195, 2.355, 19.881], [2.932, 2.97, 9.256], [4.002, 10.029, 12.201], [5.375, 6.476, 6.605], [8.615, 9.782, 13.088], [8.534, 5.994, 8.101], [2.208, 8.05, 12.058], [9.028, 3.075, 6.844], [7.338, 4.11, 12.584], [9.936, 4.698, 9.991], [8.937, 9.77, 6.356], [0.926, 5.824, 11.72], [9.098, 7.178, 5.73], [3.725, 9.862, 5.75], [1.899, 6.135, 7.249], [8.6, 10.138, 10.445], [8.52, 4.809, 9.212], [5.314, 1.843, 10.852], [2.922, 4.879, 7.01], [5.168, 9.394, 6.374], [10.449, 7.977, 7.721], [7.71, 0.276, 14.04], [0.84, 8.941, 5.487], [6.715, 8.574, 9.742], [0.045, 0.587, 11.809], [7.924, 1.842, 13.706], [0.567, 1.818, 12.737], [6.382, 10.398, 5.941], [2.355, 1.893, 8.203], [1.032, 7.386, 11.183], [3.91, 2.049, 10.113], [7.415, 3.358, 13.999], [8.192, 1.866, 6.147], [4.754, 0.462, 13.286], [2.261, 3.598, 6.218], [1.48, 7.311, 9.632], [8.988, 4.465, 5.992], [0.6, 4.35, 11.028], [6.401, 4.502, 11.281], [3.989, 2.354, 25.088], [9.364, 0.634, 21.556], [2.7, 4.107, 25.458], [5.706, 7.729, 20.166], [1.324, 4.106, 23.988], [0.202, 9.356, 23.691], [7.981, 5.849, 23.497], [7.976, 9.351, 23.496], [0.158, 4.442, 17.907], [3.986, 9.354, 25.088], [4.395, 4.984, 20.75], [5.455, 5.855, 23.69], [5.14, 7.604, 25.509], [9.462, 4.224, 21.648], [2.728, 9.354, 23.505], [5.927, 4.053, 19.936], [9.562, 5.885, 19.809], [0.391, 4.334, 20.07], [0.18, 1.505, 14.308], [7.946, 7.603, 25.449], [6.837, 0.586, 21.854], [10.413, 7.408, 17.956], [1.323, 7.607, 23.99], [9.819, 9.306, 19.932], [2.695, 0.604, 25.459], [3.001, 9.393, 21.334], [1.561, 7.73, 21.846], [3.992, 5.854, 25.086], [5.958, 4.28, 17.812], [6.575, 4.106, 23.983], [4.083, 0.594, 21.628], [10.386, 7.607, 25.513], [5.142, 4.105, 25.51], [2.698, 7.607, 25.461], [9.444, 0.659, 18.146], [1.758, 4.029, 21.75], [9.234, 9.354, 25.08], [2.731, 5.858, 23.504], [0.204, 2.356, 23.692], [5.45, 9.356, 23.693], [2.086, 1.204, 19.385], [9.236, 2.355, 25.081], [5.708, 0.656, 20.205], [0.249, 0.586, 19.95], [5.138, 0.605, 25.512], [2.842, 2.179, 21.071], [7.944, 0.607, 25.445], [10.384, 0.605, 25.509], [0.271, 7.556, 20.137], [6.853, 7.588, 21.903], [7.947, 4.108, 25.458], [9.374, 7.571, 21.671], [6.567, 0.606, 23.98], [7.978, 2.363, 23.497], [8.331, 9.354, 21.435], [0.207, 5.857, 23.696], [10.389, 4.104, 25.511], [1.52, 0.513, 21.72], [1.321, 0.606, 23.988], [9.236, 5.853, 25.083], [4.666, 7.325, 18.427], [6.9, 4.11, 21.792], [6.57, 7.606, 23.979], [4.112, 7.626, 21.452], [2.898, 5.947, 21.444], [4.466, 9.501, 19.795], [8.135, 5.75, 17.051], [2.73, 2.352, 23.506], [8.2, 5.89, 21.401], [5.452, 2.356, 23.692], [8.446, 2.448, 21.437], [10.1, 2.472, 20.0], [3.275, 8.47, 18.083], [7.971, 0.997, 17.253], [6.718, 4.686, 16.256], [2.165, 1.648, 13.02], [6.162, 3.136, 10.457], [4.203, 2.237, 17.603], [8.039, 0.046, 15.619], [2.778, 6.284, 14.68], [9.974, 5.907, 17.149], [2.621, 2.782, 17.64], [5.789, 5.981, 15.586], [4.651, 2.447, 20.182], [8.234, 4.41, 14.942], [1.946, 0.813, 14.815], [1.648, 6.023, 19.906], [6.085, 3.357, 14.997], [1.968, 8.858, 19.5], [6.814, 5.975, 19.871], [7.942, 2.682, 16.937], [6.983, 9.287, 19.959], [1.571, 9.672, 14.74], [2.417, 7.477, 16.944], [2.621, 4.075, 16.48], [0.134, 6.042, 15.566], [6.831, 7.026, 13.155], [1.745, 1.417, 16.522], [3.83, 0.738, 14.6], [2.307, 3.574, 19.289]]}, "structure_after_r2SCAN": {"cell_angstrom": [10.5, 10.5, 31.0], "elements": "O O O O O O O O Si O Si O O O Si O Si O O Si O Si O O Si Si Si O O O Si O O O Si O Si O O O Si O O O O O O O O Si Si Si Si O Si O O O O Si O O Si O Si O Si O O O Si Si Hf O O Hf Hf O O O O Hf O O O O O Hf O Hf O O O O Hf O O Hf O Hf O Hf O O O O O O Hf O O O O Hf Hf Hf O Hf O O Hf O O O Hf O Hf O O O Hf Hf O O Hf O Hf O O O Hf O Hf O Mo Mo Mo O O O O Ba Mo Mo O O O Mo O O O O O O O O O O Ba O O O", "tags": "0010101011011011001010000001111001010101011010001010001011110011101010112121222212122121111211212112121222112222121121221121221221221121111212111111111111111111111111111111", "positions_angstrom": [[5.346, 7.885, 5.806], [6.791, 5.822, 6.207], [6.368, 10.294, 13.741], [0.037, 2.566, 7.022], [5.415, 5.07, 12.058], [3.437, 4.273, 8.441], [7.131, 0.358, 17.79], [1.665, 0.792, 6.054], [3.927, 8.366, 11.949], [6.093, 0.415, 10.374], [1.586, 2.216, 6.816], [7.34, 5.287, 10.202], [10.365, 8.283, 11.403], [2.336, 8.826, 7.552], [7.26, 10.118, 9.593], [1.8, 3.589, 10.242], [7.77, 0.373, 6.655], [4.191, 5.452, 6.183], [4.689, 9.403, 16.708], [1.474, 7.513, 8.029], [5.238, 1.764, 12.418], [8.383, 5.905, 6.476], [7.542, 0.557, 8.25], [5.347, 9.317, 8.003], [9.937, 8.491, 6.266], [5.214, 8.133, 9.117], [2.143, 9.734, 6.191], [0.195, 3.195, 12.174], [4.829, 7.563, 12.959], [4.204, 8.136, 10.33], [9.667, 9.754, 11.598], [5.153, 6.782, 8.202], [8.458, 3.424, 8.342], [8.165, 2.068, 19.411], [2.932, 2.97, 9.256], [4.132, 9.944, 12.237], [5.375, 6.476, 6.605], [8.724, 9.586, 12.938], [8.534, 5.994, 8.101], [2.362, 7.926, 12.073], [9.028, 3.075, 6.844], [7.777, 4.005, 12.323], [9.886, 4.683, 10.056], [8.937, 9.77, 6.356], [0.987, 5.76, 11.686], [9.098, 7.178, 5.73], [3.725, 9.862, 5.75], [1.899, 6.135, 7.249], [8.689, 10.068, 10.357], [8.52, 4.809, 9.212], [5.372, 1.788, 10.804], [2.922, 4.879, 7.01], [5.168, 9.394, 6.374], [10.449, 7.977, 7.721], [7.94, 0.175, 13.893], [0.84, 8.941, 5.487], [6.744, 8.53, 9.717], [0.157, 0.514, 11.765], [8.259, 1.66, 13.342], [0.706, 1.742, 12.705], [6.382, 10.398, 5.941], [2.355, 1.893, 8.203], [1.176, 7.313, 11.183], [3.966, 2.087, 10.092], [7.955, 3.214, 13.712], [8.192, 1.866, 6.147], [4.926, 0.413, 13.261], [2.261, 3.598, 6.218], [1.568, 7.268, 9.613], [8.988, 4.465, 5.992], [0.594, 4.299, 11.042], [6.554, 4.329, 11.284], [4.962, 2.057, 24.673], [10.32, 0.332, 21.126], [3.673, 3.81, 25.043], [6.651, 7.435, 19.762], [2.297, 3.809, 23.573], [1.174, 9.059, 23.276], [8.954, 5.552, 23.082], [8.949, 9.054, 23.082], [1.064, 4.086, 17.549], [4.959, 9.057, 24.673], [5.346, 4.697, 20.373], [6.428, 5.558, 23.275], [6.113, 7.307, 25.094], [10.41, 3.926, 21.253], [3.7, 9.057, 23.09], [6.848, 3.76, 19.543], [10.511, 5.589, 19.395], [1.332, 4.038, 19.704], [0.377, 1.406, 14.285], [8.918, 7.306, 25.034], [7.817, 0.316, 21.444], [11.422, 7.052, 17.505], [2.296, 7.31, 23.574], [10.773, 9.003, 19.479], [3.668, 0.307, 25.044], [3.931, 9.08, 20.905], [2.513, 7.441, 21.415], [4.964, 5.557, 24.671], [6.683, 4.167, 17.465], [7.548, 3.809, 23.568], [5.01, 0.282, 21.263], [11.359, 7.31, 25.098], [6.115, 3.808, 25.095], [3.67, 7.31, 25.046], [10.116, 0.42, 17.837], [2.705, 3.743, 21.368], [10.207, 9.057, 24.665], [3.704, 5.561, 23.089], [1.177, 2.059, 23.277], [6.423, 9.059, 23.278], [3.036, 0.883, 19.037], [10.209, 2.058, 24.666], [6.592, 0.34, 19.856], [1.155, 0.302, 19.53], [6.11, 0.308, 25.097], [3.786, 1.881, 20.733], [8.917, 0.31, 25.03], [11.357, 0.308, 25.094], [1.231, 7.258, 19.7], [7.822, 7.304, 21.483], [8.92, 3.81, 25.043], [10.339, 7.28, 21.242], [7.54, 0.309, 23.565], [8.951, 2.066, 23.082], [9.285, 9.05, 21.009], [1.18, 5.56, 23.282], [11.362, 3.807, 25.096], [2.454, 0.215, 21.312], [2.294, 0.309, 23.572], [10.209, 5.556, 24.668], [5.628, 6.981, 18.039], [7.856, 3.789, 21.374], [7.543, 7.309, 23.564], [5.066, 7.328, 21.056], [3.85, 5.662, 21.039], [5.404, 9.187, 19.418], [9.031, 5.498, 16.699], [3.702, 2.055, 23.091], [9.156, 5.599, 20.987], [6.425, 2.059, 23.277], [9.382, 2.148, 21.013], [11.036, 2.184, 19.587], [4.214, 8.057, 17.604], [8.625, 0.893, 17.05], [7.534, 4.593, 15.968], [2.304, 1.608, 12.925], [6.312, 3.011, 10.389], [4.983, 1.802, 17.202], [8.478, -0.018, 15.401], [3.771, 5.46, 14.262], [10.908, 5.544, 16.768], [3.415, 2.356, 17.35], [6.699, 5.941, 15.258], [5.59, 2.155, 19.833], [8.955, 4.123, 14.593], [2.121, 0.684, 14.736], [2.6, 5.705, 19.497], [6.69, 3.312, 14.759], [2.939, 8.489, 19.032], [7.766, 5.668, 19.482], [8.627, 2.57, 16.66], [7.926, 8.998, 19.544], [1.782, 9.555, 14.552], [3.435, 7.047, 16.434], [3.313, 3.51, 16.045], [1.052, 5.559, 15.183], [7.208, 7.048, 12.815], [2.149, 1.07, 16.517], [4.002, 0.71, 14.546], [3.255, 3.265, 18.94]]}, "run_times": ["melt and quench of 2 cells with the learned potential PET-MAD, 64 runs (172 atoms): 2,215 to 5,011 s each on 4 vCPUs (AMD EPYC, Intel Xeon).", "r²SCAN relaxation, 128 runs (172 atoms): 112 to 2,247 s each on 16 vCPUs (AMD EPYC, Intel Xeon).", "HSE06 single point, 4 runs (172 atoms): 556 to 752 s each on 16 vCPUs (AMD EPYC, Intel Xeon)."]}